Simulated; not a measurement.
{"formula": "Nb2O(PO4)2", "space_group": "Cmce", "property": "band gap", "method": {"name": "HSE06, without phonons or spin–orbit coupling", "program": "dft", "known_error": "In our one test on a magnet of a 4d or 5d metal HSE06's gap was about 2 eV wider than the measured one, and in 44 magnetic insulators of 3d metals it missed by 0.7 eV on average."}, "notes": ["Whether the gap is direct is judged in the zone of the magnetic cell, which is twice as large as the crystal's primitive cell and folds its bands.", "An atomic sphere holds only a third to three quarters of a 4d or 5d ion's spin.", "The remaining notes are on the crystal's structure and ground state.", "r²SCAN can choose the wrong magnetic order, or give one to a crystal that really has none."], "structure": {"cell": {"a": 6.542, "b": 8.58, "c": 11.707}, "sites": [["Nb", "8f", 0, 0.2038, 0.0584], ["P", "8f", 0, 0.1061, 0.3513], ["O", "4a", 0, 0, 0], ["O", "8f", 0, 0.0643, 0.6218], ["O", "8f", 0, 0.1346, 0.2245], ["O", "16g", 0.1765, 0.1962, 0.4135]], "relaxed_in": "r²SCAN", "starting_structure": "a calculated one from the Materials Project"}, "values": {"band_gap_eV": 1.64, "gap_type": "indirect", "least_direct_gap_eV": 1.73, "sizes_of_the_largest_moments_within_atomic_spheres_μB": {"Nb": 0.46, "O": 0.17}}, "ground_state": {"method": "r²SCAN", "program": "dft", "energy_above_hull_meV_per_atom": 73, "band_gap_eV": 0.96, "magnetic_order": "antiferromagnetic"}, "run_times": {"this_property": ["HSE06 single point with band energies (52 atoms, 18 k-points, bands at 7 k-points, spin-polarised): 62 s on 32 vCPUs (AMD EPYC)."]}}